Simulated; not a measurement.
{"formula": "Y6FeSb2", "space_group": "P-62m", "property": "Bader charges", "method": {"name": "r²SCAN+rVV10, with Bader's analysis of the density", "program": "our DFT code", "known_error": "In our tests on over 100 crystals, our DFT code's and VASP's mean charges of an element differed by 0.01 e in the median, and by about 0.3 e at most, in perchlorates, where our DFT code's match a calculation with all the electrons."}, "notes": ["Sites are numbered by element in the order of the structure's list, and are given only where an element's atoms differ by 0.05 e or more.", "A Bader charge is not an oxidation state: in a salt it's usually smaller, and in an alloy it also counts how the atoms share the space.", "Our own script averages the atoms' charges, and gives any maximum of the density on a bond between two like atoms of a non-metal or metalloid to those atoms.", "Electrons between the atoms, as in an electride, count as an atom's unless the density has a maximum there.", "The values leave out spin–orbit coupling.", "The remaining notes are on the crystal's structure and ground state.", "r²SCAN puts the magnetic metals Cr, Fe and Co too low in energy beside many of their compounds, so one that has been made can seem unstable, most of all where that element is among its competing phases.", "r²SCAN+rVV10 can give a metal moments that are too large, or that the real one lacks, and can choose the wrong order."], "values": {"mean_charges_e": {"Y": 1.23, "Fe": -2.99, "Sb": -2.19}, "charges_of_unlike_sites_e": {"Y1": 1.32, "Y2": 1.14}, "mean_basin_volumes_Å3": {"Y": 20.3, "Fe": 38.3, "Sb": 42.3}}, "structure": {"cell": {"a": 8.22, "c": 4.176}, "sites": [["Y", "3f", 0.4043, 0, 0], ["Y", "3g", 0.7608, 0, 0.5], ["Fe", "1a", 0, 0, 0], ["Sb", "2d", "1/3", "2/3", 0.5]], "relaxed_in": "r²SCAN+rVV10", "starting_structure": "a measured one from the Crystallography Open Database"}, "ground_state": {"method": "r²SCAN+rVV10", "program": "our DFT code", "energy_above_hull_meV_per_atom": 28, "magnetic_order": "ferrimagnetic"}, "run_times": {"this_property": ["Our DFT code, r²SCAN+rVV10 single point with Bader charges (9 atoms, 576 k-points, spin-polarised): 3.6 min on 16 vCPUs (AMD EPYC)."]}}